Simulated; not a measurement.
{"formula": "Cu1.5P0.5O", "space_group": "Pn-3m", "property": "random alloy", "of": {"alloy": "(Cu1-xPx)2O", "x": 0.25}, "method": {"name": "r²SCAN on a special quasirandom cell of 60 atoms, at 0 K and without the entropy of mixing", "program": "The DFT code, and icet 4.0 for the arrangement", "known_error": "We have no test on such alloys, and in our tests on eight alloys of two metals, the mixing energy missed the measured or fitted one by 17 meV per atom on average, and by 48 in Cu–Au."}, "notes": ["Neither end member was found to have moments, and the cell was calculated without spin.", "The distances are means over each shared site's 2 nearest atoms in the structure that is given, and leave out any bond that the cell has formed since.", "The formation energy is relative to fcc Cu, black P (measured enthalpies usually start from red P or else from white P, which lies higher) and O₂ molecules.", "r²SCAN binds monovalent Cu in oxides too weakly against divalent Cu and the metal, by about 0.1 eV for each Cu atom in our test against measurement. So it makes Cu₂O unstable against CuO and Cu, though the real one is stable."], "caution": "Some of these results are doubtful; see the notes after them.", "structure": {"origin_choice": 2, "cell": {"a": 4.35}, "sites": [[{"Cu": 0.75, "P": 0.25}, "4b", 0, 0, 0], ["O", "2a", 0.25, 0.25, 0.25]], "relaxed_in": "r²SCAN", "starting_structure": "one between the relaxed Cu2O and P2O, both begun in the structure of Cu2O, which is a measured one from the Crystallography Open Database"}, "values": {"mixing_energy_meV_per_atom": -216.6, "interaction_parameter_eV_per_shared_site": -1.733, "formation_energy_eV_per_atom": -0.493, "density_g_per_cm3": 5.14, "volume_Å3_per_atom": 13.64, "volume_above_vegards_law_percent": 4.7, "mean_lengths_of_the_given_structures_bonds_Å": {"Cu–O": 2.08, "P–O": 2.34}}, "ground_state": {"method": "r²SCAN", "program": "dft", "energy_above_hull_meV_per_atom": 514}, "notes_on_the_results": {"notes": ["The cell didn't keep the structure that is given, since its atoms moved up to 2.7 Å from their sites and it was strained by 6%, so its values are those of a distorted form.", "The cell has no gap in r²SCAN, so HSE06 wasn't run.", "By a learned potential, P2O would distort in this structure and gain 894 meV per atom. Its energy and volume leave that out, while the alloy's cell was free to distort, so the mixing energy may be too low, and the departure from Vegard's law may be the distortion's.", "Among measured and predicted phases the hull is of CuP2O6 (C2/c), Cu and Cu2P (Fm-3m), and lies 731 meV per atom below the end members in this structure, from which the mixing energy is taken.", "The mixing energy takes the end members on their usual meshes, and would be −216.9 meV per atom with them on the cell's own k-points. In our tests on small cells of metals, the k-points left errors of up to 4 meV per atom in the mixing energy.", "The structure is the supercell's average, in Cu2O's symmetry, and the atoms lie up to 2.72 Å from its sites. A learned potential took the relaxation's first steps, and DFT finished it."]}, "run_times": {"this_property": ["r²SCAN single point, 3 runs (6 atoms): from 3 s (432 k-points) to 4 s (108 k-points, spin-polarised) on 4 vCPUs (AMD EPYC), summing to 10 s.", "r²SCAN relaxation (6 atoms, 256 k-points, 5 steps): 7 s on 4 vCPUs (AMD EPYC).", "r²SCAN single point with band energies, 2 runs (6 atoms, 250 k-points): 6 s (bands at 2 k-points) and 8 s (bands at 78 k-points) on 4 vCPUs (AMD EPYC).", "The learned potential PET-MAD, first guess at the structure, which DFT may not use (6 atoms): 15 s on 4 vCPUs (AMD EPYC).", "r²SCAN single point, 5 runs (6 atoms): from 4 s (108 k-points, spin-polarised) to 6 s (500 k-points, spin-polarised, light settings) on 4 vCPUs (AMD EPYC), summing to 26 s.", "r²SCAN single point, 3 runs: from 11 s (6 atoms, 1,200 k-points) to 2.4 min (60 atoms, 120 k-points) on 16 vCPUs (AMD EPYC), summing to 2.9 min.", "r²SCAN relaxation, 3 runs (6 atoms): from 6 s (256 k-points, 2 steps) to 9 s (500 k-points, 8 steps) on 4 vCPUs (AMD EPYC), summing to 23 s.", "r²SCAN relaxation (60 atoms, 60 k-points, 5 steps): 3.3 min on 16 vCPUs (AMD EPYC).", "r²SCAN single point with band energies (6 atoms, 500 k-points, bands at 118 k-points): 6 s on 4 vCPUs (AMD EPYC).", "r²SCAN single point with band energies, 2 runs (60 atoms, 60 k-points): 2.2 min (bands at 29 k-points) and 6.0 min (bands at 190 k-points) on 16 vCPUs (AMD EPYC).", "The learned potential PET-MAD, relaxations of the shaken end members, with the choice of their supercell (60 atoms): 3.4 min on 4 vCPUs (AMD EPYC).", "icet and the learned potential PET-MAD, search for a special quasirandom structure, and its relaxation to start DFT from (60 atoms): 95 s on 4 vCPUs (Intel Xeon).", "r²SCAN relaxation, unconverged, 5 runs (60 atoms, 60 k-points, 6 steps): 5.2 to 6.2 min each on 16 vCPUs (AMD EPYC), summing to 28 min.", "Together these used 12 vCPU-hours.", "Its runs, timed or not, include those on its pure end members."]}}